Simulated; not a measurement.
{"formula": "MnNbVO6", "space_group": "Cm", "property": "Bader charges", "method": {"name": "r²SCAN+U (U = 1.7 eV on Mn and 1 eV on V), with Bader's analysis of the density", "program": "our DFT code", "known_error": "In our tests on over 100 crystals, our DFT code's and VASP's mean charges of an element differed by 0.01 e in the median, and by about 0.3 e at most, in perchlorates, where our DFT code's match a calculation with all the electrons."}, "notes": ["Sites are numbered by element in the order of the structure's list, and are given only where an element's atoms differ by 0.05 e or more.", "A Bader charge is not an oxidation state: in a salt it's usually smaller, and in an alloy it also counts how the atoms share the space.", "Our own script averages the atoms' charges, and gives any maximum of the density on a bond between two like atoms of a non-metal or metalloid to those atoms.", "The remaining notes are on the crystal's structure and ground state.", "In our tests on oxides of divalent Mn or Ni, the gap in r²SCAN with a U was mostly too narrow, by up to 1.8 eV.", "r²SCAN+U can choose the wrong magnetic order, or give one to a crystal that really has none."], "values": {"mean_charges_e": {"Mn": 1.65, "Nb": 2.81, "V": 2.34, "O": -1.13}, "charges_of_unlike_sites_e": {"O1": -1.18, "O2": -1.16, "O3": -1.18, "O4": -1.0, "O5": -1.22, "O6": -1.06}, "mean_basin_volumes_Å3": {"Mn": 10.3, "Nb": 9.5, "V": 6.6, "O": 13.5}}, "structure": {"cell": {"a": 9.576, "b": 3.645, "c": 6.77, "beta": 114.39}, "sites": [["Mn", "2a", 0, 0, 0], ["Nb", "2a", 0.1835, 0, 0.6362], ["V", "2a", 0.8145, 0, 0.3481], ["O", "2a", 0.0184, 0, 0.7059], ["O", "2a", 0.3053, 0, 0.4169], ["O", "2a", 0.3506, 0, 0.8943], ["O", "2a", 0.663, 0, 0.1104], ["O", "2a", 0.6942, 0, 0.5458], ["O", "2a", 0.9713, 0, 0.2912]], "relaxed_in": "r²SCAN+U (U = 1.7 eV on Mn and 1 eV on V)", "starting_structure": "a calculated one from the Open Quantum Materials Database"}, "ground_state": {"method": "r²SCAN+U", "program": "our DFT code", "energy_above_hull_meV_per_atom": 36, "magnetic_order": "antiferromagnetic"}, "run_times": {"this_property": ["Our DFT code, r²SCAN+U single point with Bader charges (18 atoms, 200 k-points, spin-polarised): 32 s on 16 vCPUs (AMD EPYC)."]}}